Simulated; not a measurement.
{"series": "Loss of vinyl from M(vinyl)(NMe2)3 as a radical, in the gas", "what_changes": "the central atom, M", "about": "These values are gathered from the members' own records, and the series may have further members that aren't given here. A pair of members is compared in the methods that have both. The methods disagree on it if two put it in opposite orders, each by more than any stated margin, and it's otherwise too close to tell if one is within that margin. Signs are counted likewise. A percentage is null where the mean size is within the margin. Agreement between methods doesn't show that they're right.", "quantities": [{"quantity": "the reaction's enthalpy at 298 K, in kJ/mol", "methods_and_checks": [{"for": ["Ti(vinyl)(NMe2)3", "Zr(vinyl)(NMe2)3", "Hf(vinyl)(NMe2)3"], "about": "Single points, in Gaussian bases, on PBE0-D3(BJ) structures, with shared vibrational and spin–orbit terms. CCSD(T) is in a triple-zeta basis, with MP2's correction to quadruple zeta. A member may never have been made. The check that follows covers only the members that are marked as within it. On 30 measured transition metals' bond enthalpies (nearly all to F, Cl or methyl, and none of them to Zr or Hf), ωB97M-V is off by a mean of 18 kJ/mol (4.8%), and passes the marks that were set beforehand."}, {"for": ["Si(vinyl)(NMe2)3"], "about": "Single points, in Gaussian bases, on PBE0-D3(BJ) structures, with shared vibrational and spin–orbit terms. CCSD(T) is in a triple-zeta basis, with MP2's correction to quadruple zeta. A member may never have been made. The check that follows covers only the members that are marked as within it. On 36 measured main-group bond enthalpies (nearly all to H, halogens or alkyls, and none of them to Ga or In), ωB97M-V is off by a mean of 10 kJ/mol (3.1%), and passes the marks that were set beforehand."}], "members": [{"member": "Ti(vinyl)(NMe2)3", "ωB97M-V": 301.8, "PBE0-D3(BJ)": 299.7, "r²SCAN-D4": 303.7, "ωB97M(2)": 322.1, "CCSD(T)": 325.4}, {"member": "Zr(vinyl)(NMe2)3", "ωB97M-V": 351.6, "PBE0-D3(BJ)": 334.5, "r²SCAN-D4": 321.3, "ωB97M(2)": 350.9, "CCSD(T)": 346.9}, {"member": "Hf(vinyl)(NMe2)3", "ωB97M-V": 379.0, "PBE0-D3(BJ)": 359.5, "r²SCAN-D4": 345.8, "ωB97M(2)": 379.0, "CCSD(T)": 371.7}, {"member": "Si(vinyl)(NMe2)3", "ωB97M-V": 432.1, "PBE0-D3(BJ)": 405.5, "r²SCAN-D4": 385.5, "ωB97M(2)": 429.7, "CCSD(T)": 422.7}], "agreement": {"margin": 4.0, "all methods": {"on_each_member's_sign": {"agree": 4, "disagree": 0}, "on_each_pair's_order": {"agree": 6, "disagree": 0}}, "PBE0-D3(BJ) against ωB97M-V": {"on_each_member's_sign": {"agree": 4, "disagree": 0}, "on_each_pair's_order": {"agree": 6, "disagree": 0}, "mean_difference": -16.3, "mean_absolute_difference_as_percent_of_the_mean_size": 4.5, "mean_absolute_difference_in_changes_between_members_as_percent_of_their_mean_size": 18.1}, "r²SCAN-D4 against ωB97M-V": {"on_each_member's_sign": {"agree": 4, "disagree": 0}, "on_each_pair's_order": {"agree": 6, "disagree": 0}, "mean_difference": -27.1, "mean_absolute_difference_as_percent_of_the_mean_size": 7.6, "mean_absolute_difference_in_changes_between_members_as_percent_of_their_mean_size": 35.5}, "ωB97M(2) against ωB97M-V": {"on_each_member's_sign": {"agree": 4, "disagree": 0}, "on_each_pair's_order": {"agree": 6, "disagree": 0}, "mean_difference": 4.3, "mean_absolute_difference_as_percent_of_the_mean_size": 1.6, "mean_absolute_difference_in_changes_between_members_as_percent_of_their_mean_size": 16.4}, "CCSD(T) against ωB97M-V": {"on_each_member's_sign": {"agree": 4, "disagree": 0}, "on_each_pair's_order": {"agree": 6, "disagree": 0}, "mean_difference": 0.55, "mean_absolute_difference_as_percent_of_the_mean_size": 3.1, "mean_absolute_difference_in_changes_between_members_as_percent_of_their_mean_size": 24.3}}}, {"quantity": "the length of the bond that breaks, in Å", "methods_and_checks": ["Relaxed in PBE0-D3(BJ), in the DFT code. On 33 measured gas-phase bond lengths, PBE0-D3(BJ) is off by a mean of 0.009 Å (0.5%), and passes the marks that were set beforehand."], "members": [{"member": "Ti(vinyl)(NMe2)3", "PBE0-D3(BJ)": 2.104}, {"member": "Zr(vinyl)(NMe2)3", "PBE0-D3(BJ)": 2.258}, {"member": "Hf(vinyl)(NMe2)3", "PBE0-D3(BJ)": 2.234}, {"member": "Si(vinyl)(NMe2)3", "PBE0-D3(BJ)": 1.865}]}]}